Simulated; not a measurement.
{"step": "Mo(CH2CHCH2)Cp(CO)2* → Mo(CH2CHCH2)(CO)2* + (Cp)*", "covered_by": "(Cp)*, 2 in the cell, or 1.1 a nm²", "abbreviations": {"Cp": "cyclopentadienyl, C5H5"}, "face": "Mo(110)", "about": "Part of a network of reactions for the thermal atomic layer deposition of Mo on itself. The slab was cut from the crystal at rev-vdW-DF2's lattice (a = 3.149 Å), and is 6.7 Å thick, with its lowest 50% of atoms held. In rev-vdW-DF2's tests of this slab with Cl, CO and an adatom, a finer k-mesh than the energies' moved an energy of adsorption by up to 0.03 eV (1.5%), a wider cell (where the site was the same) by 0.02 eV (0.8%), and more held layers by 0.02 eV (0.9%), where the percentages are of those energies' mean size. ", "method": "Plane-wave PAW DFT in our DFT code. rev-vdW-DF2 made the structures and vibrations, from starts that learned potentials proposed, and r²SCAN+rVV10, optB88-vdW and RPBE are single points on those structures. optB88-vdW is close kin to rev-vdW-DF2, so their agreement shows little. RPBE has no dispersion, so it binds large fragments too weakly, to the slab and to each other. A star marks what is adsorbed. Energies are electronic, with no zero-point energy unless they say so. PET-MAD ran with D3 dispersion. The slab is Mo100, with its lowest 50 atoms held, in a cell of 1.75 nm² by 25 Å, with a dipole correction. Its k-mesh is 2×2 shifted for structures and 3×3 for energies, which are extrapolated from a Gaussian smearing of 0.2 eV. Each energy had a search for lower electronic states. rev-vdW-DF2's also tested for a magnet, and the other methods have spin only where it found one. In a bond or a structure the slab's atoms are marked (s) and the layer's (l), and z is from the slab's highest atom under the layer alone. Atoms count as bonded within 1.22 times the sum of their covalent radii plus 0.1 Å, and hollows of different stacking aren't told apart. Wavenumbers are with the slab held still, so by the reduced mass the stretch of a bond to one of its atoms is too low, by up to about half where that atom is much the lighter. The layer is held still too, so the stretch of a heavy atom's bond to one of its light atoms can be several times too low. The layer's copies are spectators, and whatever the equation names is added to them. Every structure has that same count, which stay whole on the slab but are arranged anew, and its energy is taken against the layer alone, as its own search arranged it, which needn't be the lowest way. What is added can squeeze the spectators into the rest of a small cell, which can cost more than on a wide face at this coverage. Only a metal atom that is added, bare or in a complex, may bond to spectators, and not if one of its ligands is their like. Any other bond to one counts as another species, and so as another step. Whether such a layer would form, or last at a process's temperature, isn't tested here. Each reactant and product is at its lowest found, in a cell of its own with the whole layer. But Mo(CH2CHCH2)Cp(CO)2* was sought by landing the free molecule, so a lower form may lie behind a barrier. A path may pass through such a form, and the values still count from the given one.", "the_layer_alone_in_rev-vdW-DF2": {"copies_by_their_bonds": {"C to 1 Mo; C to 2 Mo (×4)": 2}}, "search": "The learned potential PET-MAD began 32 scans, tried tops in 96 further arrangements of the spectators, and refined the lowest. DFT tried 3 of its lowest paths, and a lower one may exist. Moves between sites, of the spectators too, are taken to be faster than the step.", "known_errors": ["Against 15 barriers of small molecules on Ru, Rh, Ir and NiAl, derived from measurements (three are those of functionals that match molecular beams, one of them RPBE), the mean absolute error was 0.41 eV (46% of the mean size) in rev-vdW-DF2, 0.50 (55%) in r²SCAN+rVV10, 0.35 (39%) in optB88-vdW and 0.16 (18%) in RPBE. On average rev-vdW-DF2 put the 7 from the gas 0.56 eV (77%) too low, the 5 splittings on the surface 0.29 eV (31%) too low and the 3 recombinations 0.28 eV (22%) too high. In rev-vdW-DF2, 29 differences between them of over 0.2 eV (0.87 on average) were 58% off, and 86% had the right sign. So rev-vdW-DF2 missed our pass mark (0.2 eV and 25%, with differences under 50% off and 85% right in sign). RPBE met it. Trends between faces are barely tested. No measured case had a halogen, a precursor or a large ligand, or was on Mo or a silicide.", "In all 26 whole reactions that were checked against tabulated enthalpies (of metal halides, carbonyls and RuO₄), all four methods put the way from the gaseous precursor to the film too far uphill, by a mean 1.6 to 1.9 eV a molecule (47% to 57% of the mean size). Their spread doesn't show this error, and how it's shared among the steps is unknown.", "That check is of clean faces. Among spectators only two values were checked, water's binding among O on Ru and CO's barrier to burning among O on Rh (with 0.44 of a layer, against the measured 0.5), and the mean absolute error was 0.18 eV (20% of the mean size) in rev-vdW-DF2, 0.33 (37%) in r²SCAN+rVV10, 0.18 (21%) in optB88-vdW and 0.27 (30%) in RPBE. These are too few for a pass.", "A lower arrangement may exist. A fragment that is no step's reactant has seldom had such a start.", "Of 161 random states and tops on covered faces, a search twice as long from another seed found one lower by over 0.1 eV for 29 (18%), by 1.12 eV at most, and only a higher one for 25. It found one for 1 of the 2 that had none.", "In 14 random cases with no spin in the narrower cells, VASP's r²SCAN+rVV10 gave the saddles' heights over their two ends within 0.008 eV of this program's on average (1.0% of their mean size), and 0.04 eV at worst."], "outcome": "The top is a saddle that was converged on DFT's forces, with a negative curvature along its mode. DFT relaxations from its two sides gave the structures before and after it. Those could stop at 0.05 eV/Å, so either may be a shelf and no true minimum. It's the highest point of a path of several stages, not all of which DFT followed. The reactants are still whole on both sides of this saddle, so it only changes how they're bound. A further search went on from there towards the products, and its top lies 1.02 eV lower in rev-vdW-DF2.", "top_above_the_reactants_eV": {"covered": {"rev-vdW-DF2": 1.95, "r²SCAN+rVV10": 2.06, "optB88-vdW": 1.88, "RPBE": 2.4, "range": "0.52 eV, 25% of their mean size (0.18 eV without RPBE)"}, "clean": {"rev-vdW-DF2": 1.44, "r²SCAN+rVV10": 1.61, "optB88-vdW": 1.37, "RPBE": 1.63}}, "top_above_the_free_molecule_eV": {"covered": {"rev-vdW-DF2": -3.17, "r²SCAN+rVV10": -3.65, "optB88-vdW": -2.95, "RPBE": 0.25, "range": "3.90 eV, 156% of their mean size (0.70 eV without RPBE)", "signs": "differ, but only by RPBE's"}, "clean": {"rev-vdW-DF2": -3.73, "r²SCAN+rVV10": -4.14, "optB88-vdW": -3.48, "RPBE": -0.7}}, "entrance": "PET-MAD pressed the molecule through the layer onto the slab and lifted it off in several ways, and DFT relaxed only the highest point of the lowest one or two, with the height of its centre held and springs that keep its bonds from stretching far, which can raise it. A point whose layer then moved by over 0.8 Å is passed over, so the easiest way in may be lower. It lay 4.1 Å from the slab, and at -0.35 eV against the free molecule in rev-vdW-DF2. So no clear barrier over the gas was seen, but the potential may hide one further in.", "rates": {"about": "By transition-state theory, at kT/h over the highest in free energy of the top and the two sides, with no tunnelling, diffusion or count of equivalent paths. Where two fragments meet, a constant is per site, and is to be multiplied by both coverages. The adsorbate's atoms vibrate harmonically on a rigid slab, with imaginary modes and those under 50 cm⁻¹ raised to that, which understates the entropy of what is loosely bound. They leave out the layer's own vibrations and the entropy of its arrangements. The products apart have no energy here, so no rise to them is counted.", "°C": [200, 300, 400], "forward": {"rev-vdW-DF2_zero_point_change_to_the_top_eV": -0.13, "rev-vdW-DF2_prefactor_over_the_top_at_300_°C_per_s": "4.3e+12", "log10_rate_constant_per_s": {"rev-vdW-DF2": [-6.9, -3.4, -1.0], "r²SCAN+rVV10": [-8.0, -4.4, -1.8], "optB88-vdW": [-6.1, -2.8, -0.4], "RPBE": [-11.7, -7.4, -4.4], "range": [5.6, 4.6, 4.0], "range_without_RPBE": [1.9, 1.6, 1.4]}}, "from_the_gas": {"about": "Of an ideal gas that is trapped at every collision, and then either leaves or takes this step, on 15 sites a nm². It assumes a free way to where the path begins, which may be a ready hole in the layer, so the real chance may be orders of magnitude lower.", "collisions_per_site_and_s_at_10_Pa": [5000.0, 4600.0, 4200.0], "log10_chance_per_collision_if_the_way_in_is_free": {"rev-vdW-DF2": [0.0, 0.0, 0.0], "r²SCAN+rVV10": [0.0, 0.0, 0.0], "optB88-vdW": [0.0, 0.0, 0.0], "RPBE": [-7.6, -7.6, -7.5], "range": [7.6, 7.6, 7.5], "range_without_RPBE": [0.0, 0.0, 0.0]}}}, "in_rev-vdW-DF2": {"apart": {"Mo(CH2CHCH2)Cp(CO)2*": "Mo to 4 Mo; C to 3 Mo (×3); H to 1 Mo; C to 1 Mo; C to 2 Mo; O to 1 Mo; O to 2 Mo"}, "along_the_path": {"before": {"eV_against_the_top_on_the_structures_mesh": -0.1, "parting_Mo1–C12_Å": 2.52, "bonded": "Mo to 4 Mo; C to 3 Mo (×3); H to 1 Mo; C to 1 Mo (×2); C to 2 Mo (×2); O to 1 Mo; O to 2 Mo"}, "top": {"eV_against_the_top_on_the_structures_mesh": 0.0, "parting_Mo1–C12_Å": 2.52, "bonded": "Mo to 4 Mo; C to 3 Mo (×3); H to 1 Mo; C to 1 Mo (×2); C to 2 Mo (×2); O to 1 Mo; O to 2 Mo"}, "after": {"eV_against_the_top_on_the_structures_mesh": -0.07, "parting_Mo1–C12_Å": 2.57, "bonded": "Mo to 4 Mo; C to 3 Mo (×3); H to 1 Mo; C to 1 Mo (×2); C to 2 Mo (×2); O to 1 Mo; O to 2 Mo"}}, "at_the_top": {"bonds_to_the_slab_Å": {"Mo1–Mo(s)": [2.37, 2.86, 2.96, 3.12], "C2–Mo(s)": [2.34, 2.34, 2.46], "H3–Mo(s)": [2.13], "C5–Mo(s)": [2.16], "C7–Mo(s)": [2.38, 2.39], "C14–Mo(s)": [2.58, 2.58], "C16–Mo(s)": [2.47], "C20–Mo(s)": [2.12, 2.35, 2.39], "O21–Mo(s)": [2.1], "C22–Mo(s)": [2.03, 2.47, 2.6], "O23–Mo(s)": [2.21, 2.24]}, "own_bonds_Å": {"C2–H3": 1.15, "Mo1–C5": 2.58, "C2–C5": 1.49, "C5–C7": 1.47, "Mo1–C12": 2.52, "C10–C12": 1.42, "C12–C14": 1.49, "C14–C16": 1.45, "C10–C18": 1.39, "C16–C18": 1.42, "Mo1–C20": 2.13, "C20–O21": 1.33, "Mo1–C22": 2.1, "C22–O23": 1.35}, "bader_charge_e": -3.32, "bader_charges_e": {"Mo1": 0.8, "C2": -0.43, "C5": -0.28, "C7": -0.34, "C10": -0.01, "C12": -0.16, "C14": -0.24, "C16": -0.19, "C18": -0.03, "C20": -0.17, "O21": -1.08, "C22": -0.18, "O23": -1.12}, "work_function_eV": {"the_layer_alone": 4.06, "with_it": 3.8}, "wavenumbers_cm-1": "71 92 109 126 134 155 161 172 183 194 204 230 234 246 306 327 336 348 350 366 378 404 450 476 515 530 557 585 602 636 650 669 715 749 767 803 810 880 906 930 946 968 990 1030 1039 1051 1069 1072 1084 1089 1124 1196 1218 1245 1280 1315 1359 1395 1419 2451 2657 2721 2769 2944 2960 3009 3046 3104 3126", "to_the_nearest_spectators_Å": ["H19–H(l) 2.08", "H9–H(l) 2.14"], "structure_Å": "Mo1 0.00 0.00 1.92; C2 -1.61 -3.37 1.67; H3 -2.57 -3.93 1.96; H4 -0.75 -3.98 2.07; C5 -1.63 -1.98 2.22; H6 -1.04 -1.77 3.15; C7 -2.90 -1.30 1.96; H8 -3.81 -1.95 2.15; H9 -3.01 -0.32 2.44; C10 0.90 2.64 3.77; H11 0.09 2.48 4.47; C12 1.57 1.61 3.05; H13 1.78 0.63 3.51; C14 2.63 2.28 2.24; H15 3.65 1.85 2.27; C16 2.49 3.70 2.50; H17 3.31 4.42 2.40; C18 1.42 3.88 3.42; H19 1.11 4.84 3.83; C20 -1.02 1.82 1.47; O21 -1.17 3.08 1.86; C22 1.96 -0.54 1.40; O23 3.27 -0.38 1.68; Mo(s) -1.46 -1.66 0.09; Mo(s) -2.20 0.96 -0.07; Mo(s) 1.30 -1.65 -0.17; Mo(s) 0.58 1.05 -0.13; Mo(s) -3.15 -4.15 -0.08; Mo(s) -0.38 -4.21 -0.13; Mo(s) -4.14 -1.50 -0.06; Mo(s) 3.23 1.09 0.04; Mo(s) 2.25 3.57 0.05; Mo(s) -0.43 3.51 -0.06; Mo(s) 4.14 -1.50 -0.05; H(l) -0.33 5.48 2.47; H(l) -5.01 0.37 2.77"}}, "notes": ["On the clean face, the reactants are still whole on both sides of the saddle, so it only changes how they're bound. "], "doubts": ["Some of these results are doubtful; see the notes after them."], "notes_on_the_results": {"doubts": ["On PET-MAD 6 of 56 starts of Mo(CH2CHCH2)Cp(CO)2* broke up, so it may split where it reaches the slab, as most of those starts put it in a ready hole in the layer. Its state is only the lowest that stayed whole.", "On PET-MAD 19 of 112 starts of Mo(CH2CHCH2)Cp(CO)2* on the clean face broke up, so it may split as it lands. Its state is only the lowest that stayed whole.", "On a rigid slab the saddle has no imaginary mode, so its lowest one is left out of the rates."]}, "run_times": ["a search for a fragment's layers with the learned potential PET-MAD (190 atoms): 2,971 s on 16 vCPUs (AMD EPYC).", "anneals by molecular dynamics, and relaxations with a learned potential, and not DFT (120 atoms): 97 s on one shared H100.", "relaxations with a learned potential, and not DFT (120 atoms): 1 s on one shared H100.", "rev-vdW-DF2 relaxation of a slab in our DFT code, 4 runs (120 atoms): 166 to 228 s each on 16 vCPUs (AMD EPYC).", "rev-vdW-DF2 single point on a slab in our DFT code, with a search for lower electronic states, 2 runs (120 atoms): 59 to 611 s each on 16 vCPUs (AMD EPYC).", "a search for a fragment's poses with the learned potential PET-MAD (123 atoms): 1,533 s on 16 vCPUs (AMD EPYC).", "a search for a step's saddles with the learned potential PET-MAD, 3 runs (123 to 143 atoms): 2,062 to 5,105 s each on 16 vCPUs (AMD EPYC, Intel Xeon).", "a search for a fragment's poses among spectators with the learned potential PET-MAD (143 atoms): 2,875 s on 16 vCPUs (Intel Xeon).", "rev-vdW-DF2 search for a saddle and its ends in our DFT code, with the learned potential PET-MAD choosing the steps, 2 runs (143 atoms): 5,685 to 13,619 s each on 16 vCPUs (AMD EPYC, Intel Xeon).", "r²SCAN+rVV10 single point on a slab in our DFT code, with a search for lower electronic states, 2 runs (120 to 143 atoms): 259 to 431 s each on 16 vCPUs (AMD EPYC, Intel Xeon).", "optB88-vdW single point on a slab in our DFT code, with a search for lower electronic states, 2 runs (120 to 143 atoms): 110 to 139 s each on 16 vCPUs (AMD EPYC).", "RPBE single point on a slab in our DFT code, with a search for lower electronic states, 2 runs (120 to 143 atoms): 79 to 141 s each on 16 vCPUs (AMD EPYC, Intel Xeon).", "a run of our DFT code that needed more memory (143 atoms): 314 s on 16 vCPUs (AMD EPYC).", "rev-vdW-DF2 single point on a slab in our DFT code, with a search for lower electronic states (143 atoms): 422 s on 32 vCPUs (Intel Xeon).", "rev-vdW-DF2 force constants of an adsorbate by finite differences in our DFT code, 4 runs (143 atoms): 1,055 to 3,075 s each on 16 vCPUs (AMD EPYC, Intel Xeon)."]}